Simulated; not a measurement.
{"formula": "Ba3InRhO6", "space_group": "R-3c", "property": "Seebeck coefficient against doping and temperature", "of": {"carriers": "holes"}, "method": {"name": "Boltzmann equation at a constant relaxation time, on r²SCAN's bands with spin–orbit coupling", "program": "The DFT code and BoltzTraP2 26.3.1", "known_error": "In our only tests with gaps over 1 eV in r²SCAN, on three oxides and TiCoSb, whose gaps reach 2.2 eV, it fell short of all 14 measured coefficients, typically by a third."}, "notes": ["BoltzTraP2 interpolated the bands from 129 k-points that symmetry leaves distinct, and misses further points near the edges by about 1 meV.", "Each mass is that of one parabolic band with as many holes and the same conductivity or Seebeck coefficient.", "The values without an axis are for grains of all orientations side by side.", "While one sign of carrier conducts, the coefficient depends on how the relaxation time changes with energy, and not on its length. The second set of values has scattering in proportion to the density of states, which in doped crystals missed measurements by more, nearly always falling short, and sometimes had the wrong sign.", "Doping only moves the Fermi level in the static crystal's bands, which is crude at 10²¹ per cm³. Phonon drag and polarons are left out, and whether the crystal can be so doped or so heated isn't calculated.", "The remaining notes are on the crystal's structure and ground state.", "The gap of an oxide of Zn, Cd, In or tetravalent Sn in r²SCAN is often half the real one."], "caution": "Some of these results are doubtful; see the notes after them.", "structure": {"cell": {"a": 10.16, "c": 11.635}, "sites": [["Ba", "18e", 0.3678, 0, 0.25], ["In", "6a", 0, 0, 0.25], ["Rh", "6b", 0, 0, 0], ["O", "36f", 0.018, 0.1647, 0.3843]], "relaxed_in": "r²SCAN", "starting_structure": "a guess, made by putting other elements into another crystal's structure, and relaxing or resizing it with learned potentials"}, "values": {"net_doping_per_cm3": [1e+18, 1e+19, 1e+20, 1e+21], "seebeck_coefficient_microvolt_per_K": {"300 K": [744, 545, 346, 147], "600 K": [788, 589, 391, 190], "900 K": [814, 616, 417, 217]}, "seebeck_coefficient_with_scattering_by_density_of_states_microvolt_per_K": {"300 K": [735, 537, 338, 140], "600 K": [777, 578, 380, 178], "900 K": [805, 607, 408, 208]}, "seebeck_coefficient_by_axis_microvolt_per_K": {"a": {"300 K": [716, 518, 319, 118], "600 K": [780, 582, 384, 189], "900 K": [822, 624, 426, 230]}, "c": {"300 K": [748, 550, 351, 151], "600 K": [789, 590, 392, 190], "900 K": [813, 614, 416, 215]}}, "conductivity_over_relaxation_time_1e18_per_ohm_m_s": {"300 K": [0.0064, 0.064, 0.64, 6.0], "600 K": [0.0049, 0.049, 0.49, 4.5], "900 K": [0.0037, 0.037, 0.37, 3.5]}, "conductivity_over_relaxation_time_by_axis_1e18_per_ohm_m_s": {"a": {"300 K": [0.0014, 0.014, 0.14, 1.1], "600 K": [0.00092, 0.0091, 0.09, 0.81], "900 K": [0.0007, 0.007, 0.07, 0.65]}, "c": {"300 K": [0.016, 0.16, 1.6, 16], "600 K": [0.013, 0.13, 1.3, 12], "900 K": [0.0098, 0.098, 0.98, 9.1]}}, "fermi_level_below_the_valence_band_top_eV": {"300 K": [-0.17, -0.11, -0.05, 0.02], "600 K": [-0.39, -0.27, -0.15, -0.02], "900 K": [-0.62, -0.44, -0.26, -0.07]}, "conductivity_mass_in_electron_masses": {"300 K": [4.4, 4.4, 4.4, 4.7], "600 K": [5.7, 5.7, 5.8, 6.2], "900 K": [7.5, 7.5, 7.6, 8.1]}, "seebeck_mass_in_electron_masses": {"300 K": [6.9, 6.9, 6.8, 5.9], "600 K": [4.9, 4.9, 4.8, 4.4], "900 K": [4.0, 4.0, 4.0, 3.7]}, "highest_power_factor_over_relaxation_time_1e10_W_per_m_K2_s": {"300 K": 14, "600 K": 16, "900 K": 16}, "doping_at_that_power_factor_per_cm3": {"300 K": 7e+20, "600 K": 1e+21, "900 K": 1e+21}, "seebeck_coefficient_at_that_power_factor_microvolt_per_K": {"300 K": 184, "600 K": 193, "900 K": 217}, "gap_of_these_bands_eV": 2.26}, "ground_state": {"method": "r²SCAN", "program": "dft", "energy_above_hull_meV_per_atom": 0, "magnetic_order": "none"}, "notes_on_the_results": {"notes": ["The bands have a gap of 2.26 eV, against a gap of 2.30 eV without spin–orbit coupling.", "Within 0.3 eV of their top, the valence bands have maxima at the zone-boundary point k = (0.5, 0.5, 0) (one valley), at the zone-boundary point k = (0.5, 0.5, 0) (one valley, 0.12 eV lower), at a point near k = (0, 0, 1.3) (2 valleys, 0.21 eV lower) and at Γ (one valley, 0.23 eV lower). Here k is in the reciprocal axes of the conventional cell. Valleys with a barrier of under 15 meV between them count as one.", "The highest power factor is sought among the dopings of 10¹⁷ to 10²¹ per cm³ that give the coefficient the carriers' own sign, and leave the Fermi level within 0.5 eV of the gap. At 900 K it is still rising at one of those limits."]}, "run_times": {"this_property": ["r²SCAN+SOC single point with band energies, 3 runs (22 atoms, 32 k-points): from 27 s (bands at 22 k-points) to 3.0 min (bands at 124 k-points) on 16 vCPUs (Intel Xeon), summing to 4.0 min.", "BoltzTraP2, band interpolation and Boltzmann transport (22 atoms, 13 bands, 129 irreducible k-points): 4 s on 4 vCPUs (Intel Xeon).", "BoltzTraP2, band interpolation and search for valleys (22 atoms, 13 bands, 129 irreducible k-points): 2 s on 4 vCPUs (Intel Xeon).", "Together these used 65 vCPU-minutes."]}}